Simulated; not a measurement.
{"formula": "Ga4SnSe7", "space_group": "Pc", "property": "band gap", "method": {"name": "HSE06, without phonons or spin–orbit coupling, but for the values that name the coupling", "program": "dft", "known_error": "In our tests on 150 semiconductors to which it gave 1 to 4 eV, HSE06 missed the measured gap by 0.3 eV on average, and was up to about 1 eV too narrow in ionic ones."}, "notes": ["The change that spin–orbit coupling makes to the gap is from HSE06 made self-consistent with it.", "Coordinates of k are in the reciprocal axes of the conventional cell."], "structure": {"cell": {"a": 7.592, "b": 6.676, "c": 13.044, "beta": 106.78}, "sites": [["Ga", "2a", 0, 0.0614, 0], ["Ga", "2a", 0.2489, 0.4238, 0.5076], ["Ga", "2a", 0.3726, 0.2476, 0.2429], ["Ga", "2a", 0.5031, 0.073, 0.0028], ["Sn", "2a", 0.847, 0.3685, 0.1936], ["Se", "2a", 0.0909, 0.0583, 0.194], ["Se", "2a", 0.2115, 0.2444, 0.9232], ["Se", "2a", 0.3727, 0.413, 0.695], ["Se", "2a", 0.487, 0.2683, 0.4393], ["Se", "2a", 0.6096, 0.0537, 0.1965], ["Se", "2a", 0.7293, 0.2676, 0.9535], ["Se", "2a", 0.9539, 0.2745, 0.4344]], "relaxed_in": "r²SCAN+rVV10", "starting_structure": "a measured one from the Crystallography Open Database"}, "values": {"band_gap_eV": 2.61, "gap_type": "indirect", "valence_top_at": "zone-boundary point k = (0.5, 0, 0)", "conduction_bottom_at": "Γ", "least_direct_gap_eV": 2.72, "least_direct_gap_at": "Γ", "band_gap_with_spin_orbit_eV": 2.59, "gap_type_with_spin_orbit": "indirect, but nearly direct", "least_direct_gap_with_spin_orbit_eV": 2.62}, "measured": ["Measured: band gap 2.55 eV.", "Measured: band gap 2.55 eV (monoclinic, single crystal)."], "ground_state": {"method": "r²SCAN+rVV10", "program": "dft", "energy_above_hull_meV_per_atom": 0, "band_gap_eV": 2.14, "band_gap_with_spin_orbit_eV": 2.12, "magnetic_order": "none"}, "run_times": {"this_property": ["HSE06 single point with band energies (24 atoms, 18 k-points, bands at 8 k-points): 81 s on 32 vCPUs (AMD EPYC).", "HSE06 single point with band energies (24 atoms, 9 k-points, bands at 1 k-point): 62 s on 16 vCPUs (AMD EPYC).", "HSE06+SOC single point with band energies (24 atoms, 9 k-points, bands at 1 k-point): 15 min on 8 vCPUs (AMD EPYC).", "Together these used 3.0 vCPU-hours."]}}